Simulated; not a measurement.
{"formula": "Eu2RhIrSn4", "space_group": "Amm2", "property": "Bader charges", "method": {"name": "r²SCAN, with Bader's analysis of the density", "program": "our DFT code", "known_error": "In our tests on over 100 crystals, our DFT code's and VASP's mean charges of an element differed by 0.01 e in the median, and by about 0.3 e at most, in perchlorates, where our DFT code's match a calculation with all the electrons."}, "notes": ["Sites are numbered by element in the order of the structure's list, and are given only where an element's atoms differ by 0.05 e or more.", "A Bader charge is not an oxidation state: in a salt it's usually smaller, and in an alloy it also counts how the atoms share the space.", "Our own script averages the atoms' charges, and gives any maximum of the density on a bond between two like atoms of a non-metal or metalloid to those atoms.", "Electrons between the atoms, as in an electride, count as an atom's unless the density has a maximum there.", "The values leave out spin–orbit coupling.", "The remaining notes are on the crystal's structure and ground state.", "r²SCAN puts Eu's filled 4f levels too high, which narrows the gap of a compound of divalent Eu or closes it, and its volume can be 5% too small.", "r²SCAN can choose the wrong magnetic order in a metal."], "caution": "The crystal's structure or ground state is in some doubt; see the notes after the results.", "values": {"mean_charges_e": {"Eu": 1.3, "Rh": -1.11, "Ir": -1.48, "Sn": 0.0}, "charges_of_unlike_sites_e": {"Sn1": -0.05, "Sn2": 0.04}, "mean_basin_volumes_Å3": {"Eu": 20.2, "Rh": 22.2, "Ir": 25.2, "Sn": 24.4}}, "structure": {"cell": {"a": 7.489, "b": 4.392, "c": 11.275}, "sites": [["Eu", "2a", 0, 0, 0], ["Eu", "2b", 0.5, 0, 0.1279], ["Rh", "2a", 0, 0, 0.2742], ["Ir", "2b", 0.5, 0, 0.8527], ["Sn", "4c", 0.201, 0, 0.7118], ["Sn", "4c", 0.2973, 0, 0.4131]], "relaxed_in": "r²SCAN", "starting_structure": "a calculated one from the Open Quantum Materials Database"}, "ground_state": {"method": "r²SCAN", "program": "our DFT code", "energy_above_hull_meV_per_atom": 2, "magnetic_order": "ferromagnetic", "kind_of_order_is_decided_in_this_method": false}, "notes_on_the_results": {"notes": ["The remaining notes are on the crystal's structure and ground state.", "The magnetic order is undecided, since the lowest states are too close to rank with confidence.", "Spin–orbit coupling takes the ground state's density of states at the Fermi level from 0.57 to 0.77 per eV per atom. So large a change may come from a sharp peak, and is then unreliable."]}, "run_times": {"this_property": ["Our DFT code, r²SCAN single point with Bader charges (8 atoms, 576 k-points, spin-polarised): 87 s on 16 vCPUs (Intel Xeon)."]}}